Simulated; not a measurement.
{"formula": "Sc6Rh7Al16", "space_group": "Fm-3m", "property": "Raman spectrum", "method": {"name": "harmonic modes at Γ, from force constants by perturbation theory in r²SCAN", "program": "The DFT code, with our own scripts for the modes and their symmetries", "known_error": "In our tests on 8 metals, half of 23 measured Raman lines were met within 2.1%, but three were 13 to 15% off."}, "notes": ["The lines' areas aren't calculated.", "The k-points can move a metal's low modes far: in our tests a denser mesh raised one by half in one metal, and made a large imaginary one real in another."], "caution": "Some of these results are doubtful; see the notes after them.", "values": {"lines_allowed_by_symmetry": 11, "strongest_line_cm-1": null, "strongest_line_percent_of_area": null, "strongest_line_efficiency_1e-9_per_cm_per_sr": null, "total_efficiency_1e-9_per_cm_per_sr": null, "lines": [{"frequency_cm-1": 113, "symmetry": "Eg", "kinetic_energy_and_motion": "Sc 86%"}, {"frequency_cm-1": 148, "symmetry": "T2g", "kinetic_energy_and_motion": "Sc 61%, Al 39%"}, {"frequency_cm-1": 173, "symmetry": "A1g", "kinetic_energy_and_motion": "Sc 97%"}, {"frequency_cm-1": 238, "symmetry": "T2g", "kinetic_energy_and_motion": "Al 81%, Sc 19%"}, {"frequency_cm-1": 258, "symmetry": "A1g", "kinetic_energy_and_motion": "Al 99%"}, {"frequency_cm-1": 262, "symmetry": "T2g", "kinetic_energy_and_motion": "Al 96%"}, {"frequency_cm-1": 282, "symmetry": "Eg", "kinetic_energy_and_motion": "Al 86%"}, {"frequency_cm-1": 301, "symmetry": "T2g", "kinetic_energy_and_motion": "Al 86%"}, {"frequency_cm-1": 367, "symmetry": "A1g", "kinetic_energy_and_motion": "Al 98%"}, {"frequency_cm-1": 380, "symmetry": "Eg", "kinetic_energy_and_motion": "Al 100%"}, {"frequency_cm-1": 387, "symmetry": "T2g", "kinetic_energy_and_motion": "Al 98%"}], "optical_modes_by_where_symmetry_allows_them": {"Raman": "3A1g + 3Eg + 5T2g", "infrared": "9T1u", "neither Raman nor infrared": "3A2u + 3Eu + 3T1g + 5T2u"}}, "structure": {"cell": {"a": 12.3}, "sites": [["Sc", "24e", 0.2949, 0, 0], ["Rh", "4a", 0, 0, 0], ["Rh", "24d", 0, 0.25, 0.25], ["Al", "32f", 0.1197, 0.1197, 0.1197], ["Al", "32f", 0.3327, 0.3327, 0.3327]], "relaxed_in": "r²SCAN", "starting_structure": "a calculated one from the Materials Project"}, "ground_state": {"method": "r²SCAN", "program": "dft", "energy_above_hull_meV_per_atom": 4, "magnetic_order": "none"}, "notes_on_the_results": {"notes": ["In r²SCAN the crystal has no gap, so any laser would be in resonance.", "A separate calculation of its harmonic spectrum, by frozen waves, found no imaginary mode at its own wavevectors."]}, "run_times": {"this_property": ["r²SCAN DFPT Γ-point phonons with their ground state (29 atoms, 6×6×6 k-mesh): 29 min on 16 vCPUs (AMD EPYC)."]}}